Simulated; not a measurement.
{"formula": "Na5I4Cl", "space_group": "I4/mmm", "property": "refractive index and optical absorption", "method": {"name": "r²SCAN+rVV10 by independent particles, moved to HSE06's gap, without excitons, local fields, phonons or spin–orbit coupling", "program": "dft", "known_error": "In our tests on 54 crystals with direct gaps over 1.2 eV, it missed the refractive index measured below the gap by 3% on average, while Abbe numbers were about a quarter too high, and absorption near the edge was often only half the measured."}, "notes": ["If p, d or f levels of I form a band edge, spin–orbit coupling mixes them, which can shrink the spread between polarisations.", "The onsets rest on HSE06's gap, which is too narrow in such halides, and leave out excitons, which lower a real edge and so take back part of that error. In our tests on five, that gap lay from 1.5 eV under the measured edge of absorption to 0.3 above it.", "The remaining notes are on the crystal's structure and ground state.", "The gap of a halide in r²SCAN+rVV10 is typically 25 to 35% too narrow, by our tests.", "With spin–orbit coupling a gap in r²SCAN+rVV10 is usually too narrow, so it needn't be nearer the real one than the gap without."], "caution": "Some of these results are doubtful; see the notes after them.", "values": {"refractive_index_at_long_wavelengths": 1.8, "electronic_permittivity": 3.25, "refractive_index_at_589_nm": 1.85, "refractive_index_at_589_nm_by_polarisation": {"across c": 1.85, "along c": 1.84}, "birefringence_at_long_wavelengths": 0.003, "birefringence_at_589_nm": 0.003, "abbe_number": 27, "onset_of_direct_absorption_at_1_per_μm_eV": 4.82, "onset_above_band_gap_eV": 0.04, "onset_of_direct_absorption_at_10_per_μm_eV": 5.9, "direct_absorption_at_589_nm_per_μm": 0, "efficiency_of_an_ideal_solar_cell_0.5_μm_thick_by_direct_absorption_percent": 0.0}, "structure": {"cell": {"a": 4.446, "c": 31.174}, "sites": [["Na", "2a", 0, 0, 0], ["Na", "4e", 0, 0, 0.2005], ["Na", "4e", 0, 0, 0.4102], ["I", "4e", 0, 0, 0.0971], ["I", "4e", 0, 0, 0.3029], ["Cl", "2b", 0, 0, 0.5]], "relaxed_in": "r²SCAN+rVV10", "starting_structure": "a calculated one from the Alexandria database"}, "ground_state": {"method": "r²SCAN+rVV10", "program": "dft", "energy_above_hull_meV_per_atom": 29, "magnetic_order": "none"}, "notes_on_the_results": {"notes": ["Every transition is moved up by 0.37 eV, which makes the least direct gap 4.78 eV, as in HSE06. That is also its band gap.", "The transition across r²SCAN+rVV10's least direct gap, at Γ, is allowed: its Kane energy 2|p|²/m is 5.13 eV, as a mean over polarisations (7.7 across c and 0.00 along c). That is summed over the 2 transitions within about 0.03 eV of the lowest. Another strong transition lies only 0.12 eV higher, and isn't counted.", "Some polarisation reaches 1 per μm at 4.80 eV, and at 4.90 eV all of them do, a spread of 0.10 eV. By axis, it is first reached at 4.80 eV across c and 4.90 eV along c.", "Up to 12 eV, the mean ε₂, smoothed by 0.1 eV, has peaks of 8.6 at 7.3 eV and 6.2 at 8.7 eV.", "Spin–orbit coupling, which is left out, narrows the least direct gap by 0.37 eV, and may move the onsets by as much."]}, "run_times": {"this_property": ["HSE06 single point with band energies (10 atoms, 25 k-points, bands at 2 k-points): 21 s on 16 vCPUs (Intel Xeon).", "r²SCAN+rVV10 single point with independent-particle optics (10 atoms, 81 k-points, 115 bands, k·p interpolation between the k-points): 1.8 min on 4 vCPUs (Intel Xeon).", "r²SCAN+rVV10 single point with independent-particle optics (10 atoms, 81 k-points, 1 k-point for the optics, 27 empty bands): 50 s on 4 vCPUs (Intel Xeon).", "Together these used 16 vCPU-minutes."]}}